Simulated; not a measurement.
{"formula": "Rb", "space_group": "I4_1/amd", "property": "orbital make-up of the electronic states", "method": {"name": "r²SCAN, with Löwdin's projections of the states", "program": "our DFT code", "known_error": "In our tests on 61 crystals, our DFT code and VASP agreed within 0.05 eV on a centre and 1 point on a share nine times in ten, but another choice of orbitals often changes a share by 10 to 60% of itself, and typically moves a centre by 0.1 eV, or by 0.3 for an early metal's d and 0.7 for a metal's p."}, "notes": ["Our DFT code projects the states on free atoms' orbitals, made orthogonal by Löwdin's method, and our own script averages over energy, so counts and shares are approximate.", "A shell's centre is the mean energy of the middle 80% of its filled states, over all its element's atoms, and its marks are the means around their 10% and 90% points. Its count includes its share of the bonds, so a formally empty shell has one too.", "Energies are from the Fermi level, and states are counted down to −17 eV. A shell may have gaps between its marks, so its centre is a mean and needn't be a level. Weight in a distant band can pull a mark far out, and the centre too.", "Densities of states are of both spins, and are converged to about 5%, except beside narrow peaks and in dips. Those at the Fermi level are averaged over about 0.1 eV, so beside a steep edge they take in its tail.", "These states are calculated without spin–orbit coupling, which would split Rb 4p."], "caution": "The crystal's structure or ground state is in some doubt; see the notes after the results.", "structure": {"origin_choice": 2, "cell": {"a": 4.732, "c": 17.42}, "sites": [["Rb", "4a", 0, 0.75, 0.125]], "relaxed_in": "r²SCAN", "starting_structure": "a calculated one from the Materials Project"}, "values": {"filled_shells": {"Rb 4p": {"electrons_per_atom": 6.0, "centre_eV": -13.78, "lower_mark_eV": -13.8, "upper_mark_eV": -13.7}}, "states_at_the_fermi_level_per_eV_per_atom": 0.88, "mean_states_per_eV_per_atom_in_ranges_from_the_fermi_level": {"−1.5 to 0 eV": 0.6, "−0.3 to 0 eV": 0.84, "0 to 0.3 eV": 0.89, "0 to 1.5 eV": 1.19}}, "ground_state": {"method": "r²SCAN", "program": "our DFT code", "energy_above_hull_meV_per_atom": 61, "magnetic_order": "none"}, "notes_on_the_results": {"notes": ["Within 1.5 eV of the Fermi level the density of states, per eV and atom and averaged over about 0.1 eV, is highest (1.63) at the upper end of that range. Within 1.5 eV of the Fermi level it is lowest (0.33) at the lower end of that range.", "The remaining notes are on the crystal's structure and ground state.", "Another structure of this formula, a measured one (COD 9012877) in space group Im-3m, lies 61 meV per atom below the crystal."]}, "run_times": {"this_property": ["Our DFT code, r²SCAN single point with density of states (2 atoms, 8×8×8 k-mesh, 15×15×15 k-mesh for the density of states): 23 s on 4 vCPUs (AMD EPYC)."]}}